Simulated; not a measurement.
{"material": "amorphous Sn₇₁Ga₂₉ oxide", "family": "amorphous oxide semiconductors", "design": {"base": "Sn", "second": "Ga", "second_percent": 29, "third": null, "third_percent": 0, "fourth": null, "fourth_percent": 0}, "nominal_atomic_percent": {"Ga": 10.16, "O": 64.97, "Sn": 24.87}, "method": "One cell of this glass, which learned potentials quenched from the melt and DFT then relaxed. One cell's values scatter about the glass's. Springs kept the hot anions from pairing. So fast a quench leaves more disorder than a real glass has, and the composition may really crystallise or unmix. VASP then calculated the cells in r²SCAN+rVV10 at one k-point, without spin. A cell counts as relaxed if no force is over 0.15 eV/Å. A learned potential proposes how the ions follow a strain or a field, and directions in which it slides are pinned. That can leave one cell's modulus a fifth too high. The moduli are Voigt's averages, an upper bound. Neighbours are counted within 1.32 times the cation's usual distance to its three nearest anions, and their means are over the cations. The mean bond length averages each kind of bond's median. The formation energy is from the elements' crystals and molecules, whose runs had their own cutoff and k-meshes, with no correction. The electrons' responses are plain r²SCAN's. ε∞ is from our DFT code, by perturbation theory on a 3×3×3 mesh, with the cells as VASP had relaxed them. The ions' part of κ is VASP's, with Born charges from a finite field at one k-point. The spectrum is VASP's, of independent electrons on a 3×3×3 mesh, with the empty bands raised by HSE06's shift. Tauc's line is fitted where α is 30,000 to 200,000 per cm, and no gap is given where it ends well below the cells' lowest transitions. The index is at 633 nm, from our DFT code's ε∞, with that spectrum's dispersion.", "check_against_measurements": {"summary": "Against measurements on dense films and bulk glasses of oxides and oxynitrides, this method's mean error, and its root-mean-square error in a change, were: density 1% low and 5% (45 cases); Young's modulus 18% low and 21% (29 cases); index 1% high and 3% (34 cases); dielectric constant κ 3% low and 37% (76 cases); Tauc gap 13% low and 23% (31 cases, and 1 with no value). Over amorphous materials of all sorts, they were 1% high and 2% for 50 bond lengths, and 1% high and 13% for 53 coordination numbers. No formation energy or thermal conductivity was compared. Those cases had ε∞ from VASP's finite field at one k-point, so the index and κ with our DFT code's ε∞ haven't been compared with measurements.", "properties": {"density": {"bar": "met", "least_change_taken_as_resolved": "12%"}, "Young's modulus": {"bar": "missed, with an error in a change of 21% (23% among films), against a bar of 11% and 64% for predicting no change", "least_change_taken_as_resolved": "26%"}, "refractive index": {"bar": "missed, with an error in a change of 4.1% among films, against a bar of 3.5% and 19% for predicting no change", "least_change_taken_as_resolved": "7%"}, "dielectric constant κ": {"bar": "missed, with an error in a change of 37% (45% among films), against a bar of 15% and 90% for predicting no change", "least_change_taken_as_resolved": "57%"}, "mean bond length": {"bar": "missed, with an error in a change of 2.7% among films, against a bar of 2% and 22% for predicting no change", "least_change_taken_as_resolved": "4%"}, "mean coordination number": {"bar": "missed, with an error in a change of 13% (15% among films), against a bar of 10% and 69% for predicting no change", "least_change_taken_as_resolved": "17%"}}}, "atoms_in_the_cell": {"Ga": 10, "O": 63, "Sn": 24}, "density_g_per_cm3": 6.204, "youngs_modulus_gpa": 125.324, "mean_coordination": 5.5, "mean_bond_length_angstrom": 2.032, "formation_energy_ev_per_atom": -1.801, "static_dielectric_constant": 12.605, "refractive_index": 2.068, "bulk_modulus_gpa": 119.061, "shear_modulus_gpa": 47.308, "electronic_dielectric_constant": 4.093, "hse06_gap_between_levels_at_gamma_ev": 2.614, "failures": [], "structure_from_the_learned_potential": {"cubic_cell_side_angstrom": 10.697, "positions_angstrom": {"Ga": [[4.178, 0.04, 7.617], [5.784, 8.809, 1.669], [4.541, 8.162, 4.243], [0.347, 5.437, 8.758], [5.508, 5.759, 5.601], [4.969, 5.943, 1.445], [1.928, 2.203, 1.42], [7.582, 3.103, 0.334], [7.674, 0.901, 4.782], [2.918, 4.396, 10.224]], "O": [[9.219, 2.166, 0.082], [3.933, 1.621, 6.682], [6.798, 3.043, 6.892], [9.6, 9.352, 7.086], [4.779, 7.432, 2.487], [1.16, 1.493, 10.596], [0.524, 5.528, 6.912], [4.187, 5.817, 10.413], [0.495, 2.738, 2.558], [3.207, 6.362, 7.825], [2.841, 3.919, 6.977], [8.032, 7.052, 2.664], [3.746, 1.755, 1.321], [7.091, 0.367, 6.505], [4.783, 4.33, 2.191], [3.912, 6.555, 5.069], [9.285, 0.294, 2.486], [4.714, 3.905, 5.401], [3.984, 1.891, 3.875], [10.202, 5.64, 1.189], [5.778, 5.394, 7.516], [8.496, 5.866, 6.373], [5.378, 9.735, 3.46], [9.6, 4.237, 8.804], [4.203, 3.137, 9.521], [7.148, 3.18, 9.263], [7.473, 4.514, 1.403], [9.342, 1.693, 7.795], [9.958, 4.727, 3.969], [7.741, 10.468, 9.441], [5.535, 1.01, 8.601], [1.339, 7.502, 5.6], [7.212, 8.147, 8.028], [1.626, 9.061, 8.158], [6.254, 7.496, 5.169], [1.246, 1.51, 5.294], [10.607, 8.7, 2.302], [3.359, 0.173, 9.296], [1.358, 3.915, 9.268], [7.538, 9.453, 1.525], [10.128, 10.135, 10.131], [6.676, 1.499, 0.654], [6.921, 1.954, 3.57], [1.447, 6.366, 9.999], [9.997, 7.149, 8.465], [4.606, 8.38, 9.248], [6.689, 4.96, 4.359], [0.162, 9.956, 4.664], [2.977, 9.187, 3.838], [1.535, 6.721, 2.577], [2.139, 4.093, 1.216], [9.236, 7.815, 0.105], [7.522, 5.853, 9.454], [0.977, 1.016, 8.07], [7.774, 9.723, 4.614], [1.904, 8.761, 0.159], [4.66, 10.106, 0.974], [9.528, 7.584, 4.631], [2.03, 4.433, 4.444], [1.797, 0.524, 2.472], [9.421, 1.39, 5.072], [6.305, 7.146, 0.526], [4.722, 9.427, 6.485]], "Sn": [[3.795, 0.144, 2.763], [4.765, 3.297, 7.547], [1.195, 8.375, 3.837], [8.21, 6.219, 0.76], [10.196, 7.287, 6.506], [5.771, 6.825, 9.158], [2.735, 7.738, 9.128], [8.765, 8.957, 3.098], [0.513, 7.398, 0.827], [8.438, 5.848, 4.274], [0.807, 4.758, 2.735], [8.498, 0.318, 0.592], [7.829, 4.611, 7.865], [4.786, 1.129, 10.472], [2.813, 2.716, 5.323], [8.956, 8.828, 9.008], [0.146, 1.055, 3.58], [1.417, 10.409, 9.65], [6.678, 9.086, 6.302], [10.639, 2.463, 9.244], [2.367, 5.74, 6.11], [10.543, 0.425, 6.507], [5.567, 3.321, 3.643], [7.419, 1.432, 8.173]]}}, "structure_relaxed_by_dft": {"cubic_cell_side_angstrom": 10.682, "positions_angstrom": {"Ga": [[4.173, 0.004, 7.592], [5.774, 8.801, 1.673], [4.547, 8.175, 4.269], [0.351, 5.426, 8.744], [5.508, 5.746, 5.6], [4.968, 5.943, 1.453], [1.916, 2.206, 1.418], [7.556, 3.102, 0.342], [7.643, 0.905, 4.765], [2.914, 4.397, 10.21]], "O": [[9.196, 2.162, 0.07], [3.929, 1.6, 6.667], [6.789, 3.027, 6.874], [9.569, 9.342, 7.073], [4.771, 7.423, 2.51], [1.152, 1.488, 10.578], [0.526, 5.513, 6.892], [4.19, 5.82, 10.392], [0.463, 2.747, 2.548], [3.195, 6.344, 7.825], [2.836, 3.909, 6.974], [8.02, 7.045, 2.655], [3.746, 1.763, 1.32], [7.067, 0.365, 6.494], [4.772, 4.314, 2.167], [3.914, 6.557, 5.075], [9.275, 0.301, 2.481], [4.708, 3.901, 5.396], [3.974, 1.89, 3.872], [10.191, 5.628, 1.189], [5.768, 5.382, 7.516], [8.486, 5.857, 6.372], [5.387, 9.746, 3.458], [9.585, 4.221, 8.786], [4.198, 3.126, 9.512], [7.119, 3.178, 9.249], [7.457, 4.515, 1.421], [9.328, 1.666, 7.797], [9.954, 4.753, 3.979], [7.725, 10.448, 9.428], [5.521, 0.991, 8.586], [1.345, 7.501, 5.601], [7.199, 8.13, 8.027], [1.624, 9.034, 8.135], [6.288, 7.469, 5.162], [1.228, 1.532, 5.291], [10.599, 8.694, 2.303], [3.35, 0.162, 9.279], [1.362, 3.896, 9.244], [7.533, 9.439, 1.513], [10.115, 10.121, 10.108], [6.66, 1.483, 0.648], [6.901, 1.951, 3.531], [1.454, 6.347, 10.002], [9.994, 7.138, 8.462], [4.608, 8.381, 9.209], [6.687, 4.937, 4.351], [0.167, 9.953, 4.668], [2.975, 9.196, 3.839], [1.539, 6.719, 2.584], [2.137, 4.1, 1.22], [9.232, 7.81, 0.109], [7.521, 5.846, 9.448], [0.983, 1.011, 8.043], [7.777, 9.709, 4.603], [1.901, 8.755, 0.16], [4.632, 10.083, 0.965], [9.517, 7.582, 4.629], [2.032, 4.426, 4.433], [1.79, 0.531, 2.475], [9.391, 1.408, 5.068], [6.297, 7.149, 0.525], [4.729, 9.381, 6.437]], "Sn": [[3.789, 0.152, 2.761], [4.755, 3.277, 7.544], [1.201, 8.374, 3.84], [8.204, 6.212, 0.759], [10.189, 7.278, 6.5], [5.764, 6.814, 9.148], [2.737, 7.726, 9.128], [8.757, 8.946, 3.084], [0.519, 7.389, 0.834], [8.418, 5.855, 4.273], [0.809, 4.758, 2.735], [8.485, 0.319, 0.592], [7.816, 4.602, 7.853], [4.771, 1.119, 10.455], [2.807, 2.709, 5.321], [8.943, 8.813, 8.999], [0.136, 1.069, 3.577], [1.412, 10.392, 9.627], [6.701, 9.064, 6.29], [10.625, 2.455, 9.228], [2.371, 5.731, 6.098], [10.517, 0.428, 6.491], [5.55, 3.322, 3.632], [7.404, 1.425, 8.165]]}}, "run_times": ["r²SCAN response to a field in our DFT code, 4 runs (97 to 100 atoms): 25 to 29 s each on one H100."]}